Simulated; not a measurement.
{"formula": "Fe5Zn4", "space_group": "I4/mmm", "property": "plasma frequency and Fermi velocity", "method": {"name": "r²SCAN", "program": "The DFT code and BoltzTraP2 26.3.1", "known_error": "In our tests on 28 metals, its plasma frequencies missed the measured ones by 13% in the median and were mostly too high, most of all in the magnets Fe and FeSn, at 1.7 and 2.6 times the measured."}, "notes": ["BoltzTraP2 interpolated the bands from 1170 irreducible k-points. The sums over the Fermi surface are at 300 K, without spin–orbit coupling. The plasma frequency is Drude's, unscreened. All electrons are taken to have one mean free path λ, which isn't calculated. Correlations that make electrons heavier are left out.", "These are the figures of the magnetic order that is given, and can change much with that order.", "The remaining notes are on the crystal's structure and ground state.", "r²SCAN puts the magnetic metals Cr, Fe and Co too low in energy beside many of their compounds, so one that has been made can seem unstable, most of all where that element is among its competing phases.", "r²SCAN can give a metal moments that are too large, or that the real one lacks, and can choose the wrong order."], "structure": {"cell": {"a": 7.882, "c": 3.624}, "sites": [["Fe", "2a", 0, 0, 0], ["Fe", "8h", 0.3343, 0.3343, 0], ["Zn", "8i", 0.328, 0, 0]], "relaxed_in": "r²SCAN", "starting_structure": "a calculated one from the Alexandria database"}, "values": {"plasma_frequency_eV": 5.52, "rms_fermi_velocity_1e5_m_per_s": 5.19, "resistivity_times_mean_free_path_1e-16_ohm_m2": 10.9, "lowest_plasma_frequency_eV": 5.47, "highest_plasma_frequency_eV": 5.63, "resistivity_times_mean_free_path_along_best_axis_1e-16_ohm_m2": 9.6, "resistivity_times_mean_free_path_along_worst_axis_1e-16_ohm_m2": 11.6, "spin_polarisation_of_current_percent": 70}, "ground_state": {"method": "r²SCAN", "program": "dft", "energy_above_hull_meV_per_atom": 34, "magnetic_order": "ferromagnetic"}, "notes_on_the_results": {"notes": ["The plasma frequency is 5.47 eV in the ab plane and 5.63 along c, with a root mean square of 5.52.", "The resistivity times λ is 11.6 × 10⁻¹⁶ Ω m² in the ab plane and 9.60 along c, with a harmonic mean of 10.9.", "The mean plasma frequency is 5.09 eV for the majority spin and 2.13 eV for the minority spin, which add in squares. In these sums the two spins have 0.16 and 0.39 states per eV and atom, with root-mean-square velocities of 8.92 and 2.37 × 10⁵ m/s. With one relaxation time, the current's spin polarisation is 70%, in favour of the majority spin."]}, "run_times": {"this_property": ["r²SCAN single point with band energies, 9 runs (9 atoms, 1,029 k-points, spin-polarised): from 19 s (bands at 78 k-points) to 27 s (bands at 320 k-points) on 16 vCPUs (AMD EPYC), summing to 3.5 min.", "BoltzTraP2, band interpolation and Boltzmann transport, 4 runs (9 atoms, 12 bands): from 25 s (78 irreducible k-points) to 31 s (210 irreducible k-points) on 4 vCPUs (AMD EPYC), summing to 1.9 min.", "Together these used 64 vCPU-minutes."]}}